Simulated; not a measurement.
{"formula": "RbCu2TaSe4", "space_group": "Ama2", "property": "band gap", "method": {"name": "HSE06, without phonons or spin–orbit coupling, but for the values that name the coupling", "program": "dft", "known_error": "In our tests on nine compounds of Cu with an early transition metal, HSE06 was usually too wide, by 0.3 eV on average, and in two such oxides of Ag it was within 0.25."}, "notes": ["The change that spin–orbit coupling makes to the gap is from HSE06 made self-consistent with it.", "Coordinates of k are in the reciprocal axes of the conventional cell."], "structure": {"cell": {"a": 7.672, "b": 19.143, "c": 5.663}, "sites": [["Rb", "4b", 0.25, 0.1829, 0], ["Cu", "4a", 0, 0, 0.2634], ["Cu", "4b", 0.25, 0.3944, 0.247], ["Ta", "4b", 0.25, 0.392, 0.7472], ["Se", "4b", 0.25, 0.291, 0.4957], ["Se", "4b", 0.25, 0.4971, 0.4994], ["Se", "8c", 0.0067, 0.1062, 0.4959]], "relaxed_in": "r²SCAN+rVV10", "starting_structure": "a measured one from the Crystallography Open Database"}, "values": {"band_gap_eV": 2.59, "gap_type": "direct", "valence_top_at": "zone-boundary point k = (0, 1, 0)", "conduction_bottom_at": "zone-boundary point k = (0, 1, 0)", "least_direct_gap_eV": 2.59, "band_gap_with_spin_orbit_eV": 2.55, "gap_type_with_spin_orbit": "indirect, but nearly direct", "least_direct_gap_with_spin_orbit_eV": 2.57}, "ground_state": {"method": "r²SCAN+rVV10", "program": "dft", "energy_above_hull_meV_per_atom": 0, "band_gap_eV": 1.91, "band_gap_with_spin_orbit_eV": 1.89, "magnetic_order": "none"}, "notes_on_the_results": {"notes": ["The conduction bands are as low at a point near k = (0, 0, 0.44), to within 0.01 eV."]}, "run_times": {"this_property": ["HSE06 single point with band energies, 2 runs (16 atoms): 36 s (15 k-points, bands at 3 k-points) and 70 s (36 k-points, bands at 4 k-points) on 16 vCPUs.", "HSE06+SOC single point with band energies (16 atoms, 15 k-points, bands at 3 k-points): 10 min on 8 vCPUs (Intel Xeon).", "Together these used 1.8 vCPU-hours."]}}